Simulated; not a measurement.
{"formula": "BaSr2SnO5", "space_group": "Immm", "property": "refractive index and optical absorption", "method": {"name": "r²SCAN by independent particles, moved to HSE06's gap, without excitons, local fields, phonons or spin–orbit coupling", "program": "dft", "known_error": "In our tests on 54 crystals with direct gaps over 1.2 eV, it missed the refractive index measured below the gap by 3% on average, while Abbe numbers were about a quarter too high, and absorption near the edge was often only half the measured."}, "notes": ["The remaining notes are on the crystal's structure and ground state.", "The gap in r²SCAN is typically 20 to 30% too narrow, by our tests."], "structure": {"cell": {"a": 4.035, "b": 6.058, "c": 11.865}, "sites": [["Ba", "2a", 0, 0, 0], ["Sr", "4j", 0.5, 0, 0.2845], ["Sn", "2c", 0.5, 0.5, 0], ["O", "2d", 0.5, 0, 0.5], ["O", "8l", 0, 0.237, 0.3716]], "relaxed_in": "r²SCAN", "starting_structure": "a calculated one from the Alexandria database"}, "values": {"refractive_index_at_long_wavelengths": 1.88, "electronic_permittivity": 3.54, "refractive_index_at_589_nm": 1.91, "refractive_index_at_589_nm_by_polarisation": {"along a": 1.92, "along b": 1.9, "along c": 1.92}, "birefringence_at_long_wavelengths": 0.016, "birefringence_at_589_nm": 0.017, "abbe_number": 38, "onset_of_direct_absorption_at_1_per_μm_eV": 4.7, "onset_above_band_gap_eV": 0.38, "onset_of_direct_absorption_at_10_per_μm_eV": 5.41, "direct_absorption_at_589_nm_per_μm": 0, "efficiency_of_an_ideal_solar_cell_0.5_μm_thick_by_direct_absorption_percent": 0.0}, "ground_state": {"method": "r²SCAN", "program": "dft", "energy_above_hull_meV_per_atom": 14, "magnetic_order": "none"}, "notes_on_the_results": {"notes": ["Every transition is moved up by 0.94 eV, which makes the least direct gap 4.40 eV, as in HSE06. The band gap in HSE06 is 4.32 eV, and without phonons nothing is absorbed between the two.", "The transition across r²SCAN's least direct gap, at Γ, is forbidden or nearly so: its Kane energy 2|p|²/m is under 0.01 eV. The first transition at that point whose mean Kane energy is 1 eV or more lies 0.13 eV higher.", "Some polarisation reaches 1 per μm at 4.56 eV, and at 5.15 eV all of them do, a spread of 0.59 eV. By axis, it is first reached at 5.15 eV along a, 4.56 eV along b and 5.07 eV along c.", "Up to 11 eV, the mean ε₂, smoothed, has a peak of 5.4 at 8.2 eV.", "The onsets share the error of HSE06's gap. In our tests on crystals other than halides to which it gave 4 to 6 eV, HSE06 missed 14 measured band gaps by 0.4 eV on average, nearly always too narrow, and 28 edges of absorption by as much, either way."]}, "run_times": {"this_property": ["HSE06 single point with band energies (9 atoms, 45 k-points, bands at 6 k-points): 11 s on 16 vCPUs (AMD EPYC).", "r²SCAN single point with independent-particle optics, 2 runs (9 atoms, 120 k-points): 20 s (1 k-point for the optics, 31 empty bands) and 7.1 min (46 empty bands) on 4 vCPUs (AMD EPYC).", "Together these used 33 vCPU-minutes."]}}